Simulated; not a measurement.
{"property": "formation energy and charge levels of a defect in a 2D semiconductor or insulator", "host": "monolayer MoSSe (Janus 2H)", "formula": "MoSSe", "defect": "an adatom of S on the Se face", "symbol": "S_ad", "series": ["Adatoms on the Se face, in monolayer MoSSe, with what is put in changing", "Monolayers with S as an adatom, with the host changing"], "method": "Plane-wave PAW DFT in our DFT code, on a free-standing monolayer that repeats only in its plane, with no symmetry and no vibrations. r²SCAN+rVV10 made 73 rough relaxations in a cell of 48 sites at one k-point, from different sites, remade bonds, random moves and net spins, and from the lowest neutral shapes among 120 relaxations in the learned potential PET-MAD and in another. r²SCAN+rVV10 relaxed the lowest few at each charge in the main cell of 108 sites at Γ, and HSE06, which has no dispersion here, relaxed the lowest few of those, and each charge's shape at the next. r²SCAN+rVV10 also tried HSE06's lowest. rev-vdW-DF2 relaxed only r²SCAN+rVV10's lowest, or failing that HSE06's. Each of these three functionals has its own lattice, which is held. Forces were brought under 0.025 eV/Å. The charges from −2 to +2 were tried. The screened hybrid is a single point on HSE06's structure. It is r²SCAN with a share of exact exchange that follows the sheet's calculated screening, from 6% at short range to 100% at long range. Spin–orbit coupling is only in the values that name it, which are single points with any moment along the normal. Each listed charge's lowest state in the main cell was tested by our DFT code's search for lower electronic states. A charged cell is corrected to a lone defect by our own form of the dielectric-slab correction (after Komsa and others, Phys. Rev. X 4, 031044), with r²SCAN+rVV10's static polarisabilities and the far atoms' potentials.", "lab_check_and_known_error": "This kind missed its lab check for levels, sites and ionisation energies, and passed it for the type of doping. The levels were measured by tunnelling in Mo and W dichalcogenides on substrates, while these sheets are free, and are themselves uncertain by 0.1 to 0.35 eV. With spin–orbit shifts added, HSE06's one-electron levels missed 21 measured depths by 0.30 eV on average (14% of the gap, against a mark of 10%), mostly by being shallower, and ordered 87% of clearly different pairs rightly. Its charge transition levels missed 12 by 0.29 eV (15%), the screened hybrid's by 0.27 (14%), and both ordered only 55% rightly. HSE06 had the measured type of doping in 24 of 26 cases, and the site, shape or spin in 10 of 14, some of them measured on thicker crystals, and two hosts' ionisation energies missed by 3% on average. Before doubtful measurements were set aside those were 25 of 29, 10 of 15 and, for three hosts, 6%. No formation energy was checked against a measurement. In r²SCAN+rVV10, and mostly in Mo and W dichalcogenides, a cell about twice as large moved formation energies and levels by 0.02 eV on average (under 1% of the mean energy or gap), though a shallow carrier's can move by 0.2. In that functional VASP repeated 49 formation energies to 0.02 eV on average (0.7% of their mean size), and 99 levels to under 0.01 eV (0.3% of the gap). In 59 cases from across this kind, a search with three times the starts found an HSE06 state that was over 0.1 eV lower (4% of a typical gap) at 10 of 195 charges, by up to 0.85 eV, though at none in a Mo or W dichalcogenide.", "definitions": "A defect counts as named while its guests stay near their sites and no other atom leaves its own by most of a bond. Other defects of the same atoms, such as swaps, weren't searched in full. Charge transition levels are thermodynamic, between the lowest shapes and spins found at each charge, and include the weakly screened energy of charging a sheet in vacuum. Of the band gaps, only the screened hybrid's and G₀W₀'s have that energy too, so a level just beyond another method's edge (a negative depth) can be inside a free sheet's gap. The screened hybrid's depths can be a few tenths of an eV too large, as its gap is mostly wider than G₀W₀'s and lacks spin–orbit coupling. A substrate or a dielectric would narrow the gap, and make donors and acceptors shallower. A carrier spreads over the cell if its mean weight on the outer half of the atoms is over 60% of that on all. A charge that is only such a carrier isn't counted, and a method that doesn't hold a charge has no value for its levels. A defect that is positive at mid-gap acts as a donor, and one that is negative as an acceptor, while a neutral one may still be a deep trap. There two charges are given where a level lies within 0.1 eV, and a neutral defect's spread carrier counts as given up. The screening length is 2π times the in-plane polarisability. One-electron levels are Kohn–Sham eigenvalues above that method's valence band, aligned by the far atoms with no charge correction. They're among the ten bands on either side of the last filled one, less those that spread over the cell. Without spin or spin–orbit coupling each holds two electrons. HSE06's solid reservoirs have r²SCAN+rVV10's cells, which are scaled to its own minimum unless they hold layers, chains or molecules. In a limit that is rich in one of the host's elements, the monolayer sets the other's, and no further compound is considered. A method in which the monolayer is unstable against its elements has no such limits. Heights count from the bent sheet, and nearest atoms are in Å from the defect's middle, with z along the normal. Moments are Hirshfeld's. A small v is a vacancy.", "notes": ["At the charge +2, r²SCAN+rVV10 didn't hold a further hole at the defect.", "At the charge +1, HSE06 didn't hold a further hole at the defect.", "In HSE06 the level to the charge -2 lies well inside the conduction band, and isn't listed.", "In the screened hybrid the charge -1 is stable over less than 0.15 eV, which is within the method's error."], "host_values": {"vacuum": "Energies count from the mean of the two faces' vacuum levels. In HSE06 that of the S face, at positive z, lies 0.78 eV above the Se face's.", "lattice_constants_Å": {"HSE06": [3.215], "r²SCAN+rVV10": [3.237], "rev-vdW-DF2": [3.236]}, "bonds_in_HSE06_Å": {"Mo–S": [2.4], "Mo–Se": [2.5]}, "band_gap_eV": {"HSE06": 2.1, "screened hybrid": 2.59, "r²SCAN+rVV10": 1.67, "rev-vdW-DF2": 1.61, "r²SCAN+rVV10 with spin–orbit coupling": 1.6, "G₀W₀ from r²SCAN, on HSE06's structure": 2.33}, "valence_band_from_the_vacuum_eV": {"HSE06": -6.07, "screened hybrid": -6.33, "r²SCAN+rVV10": -5.88, "rev-vdW-DF2": -5.86, "r²SCAN+rVV10 with spin–orbit coupling": -5.82}, "static_screening_length_in_r²SCAN+rVV10_Å": 46.3, "formation_energy_eV_per_formula_unit": {"HSE06": -2.58, "r²SCAN+rVV10": -2.38, "rev-vdW-DF2": -2.23}}, "formation_energy_when_neutral_eV": {"from α-S": {"HSE06": 1.39, "r²SCAN+rVV10": 1.33, "rev-vdW-DF2": 1.31}}, "energy_released_as_the_free_neutral_atom_joins_the_sheet_eV": {"HSE06": 1.43, "r²SCAN+rVV10": 1.74, "rev-vdW-DF2": 1.84}, "charge_with_the_Fermi_level_at_mid_gap": {"HSE06": "0", "screened hybrid": "0", "r²SCAN+rVV10": "0", "rev-vdW-DF2": "0"}, "charges_stable_within_the_gap": {"HSE06": [0], "screened hybrid": [0, -1]}, "charge_transition_levels": [{"transition": "(0/-1)", "from_the_vacuum_eV": {"HSE06": -3.67, "screened hybrid": -3.78, "r²SCAN+rVV10": -3.85, "rev-vdW-DF2": -3.99, "r²SCAN+rVV10 with spin–orbit coupling": -3.85}, "above_the_valence_band_eV": {"HSE06": 2.4, "screened hybrid": 2.56, "r²SCAN+rVV10": 2.03, "rev-vdW-DF2": 1.87, "r²SCAN+rVV10 with spin–orbit coupling": 1.97}, "below_the_conduction_band_eV": {"HSE06": -0.29, "screened hybrid": 0.03, "r²SCAN+rVV10": -0.36, "rev-vdW-DF2": -0.25, "r²SCAN+rVV10 with spin–orbit coupling": -0.37}}], "agreement_of_the_methods": "HSE06, r²SCAN+rVV10 and rev-vdW-DF2 agree on the sign of the formation energy from the elements, and span 0.08 eV, or 6% of the largest. HSE06, screened hybrid, r²SCAN+rVV10 and rev-vdW-DF2 agree on its charge at mid-gap. From the vacuum, the 4 functionals' (0/-1) levels span 0.32 eV, or 15% of HSE06's gap.", "states": [{"charge": 0, "method": "HSE06", "net_spin_μB": 0, "structure": "One S lies 1.99 Å beyond the sheet's outer plane of atoms, in line with a site of Se along the normal, with 1 Se at 2.08 Å.", "Bader_charges_e": ["S -0.39"], "one_electron_levels_in_the_gap_eV": {"HSE06": [], "r²SCAN+rVV10 with spin–orbit coupling": []}, "nearest_atoms": ["S 0.00 0.00 -3.58", "Se 0.00 0.00 -1.50", "Se 1.62 2.79 -1.60", "Se -1.61 -2.79 -1.60", "Se -3.22 0.00 -1.60", "Se -1.61 2.79 -1.60", "Se 3.22 0.00 -1.60", "Se 1.61 -2.79 -1.60"]}, {"charge": -1, "method": "HSE06", "net_spin_μB": 1, "structure": "One S lies 2.17 Å beyond the sheet's outer plane of atoms, in line with a site of Se along the normal, with 1 Se at 2.14 Å.", "largest_moments_μB": ["S 0.18", "Mo 0.13", "Mo 0.13", "Mo 0.12", "Se 0.06"], "Bader_charges_e": ["S -0.53"], "one_electron_levels_in_the_gap_eV": {"HSE06": ["1.77: up, filled, 48% on Mo, 26% on S, 26% on Se", "0.14 (×2): down, filled, 57% on Mo, 29% on S, 13% on Se"], "r²SCAN+rVV10 with spin–orbit coupling": ["0.04: filled", "0.09: filled", "0.15: filled", "1.50: filled"]}, "charge_correction_eV": 0.86, "nearest_atoms": ["S 0.00 0.00 -3.78", "Se -0.01 0.01 -1.64", "Se 3.20 0.01 -1.61", "Se 1.59 -2.78 -1.61", "Se 1.59 2.79 -1.61", "Se -1.62 -2.78 -1.61", "Se -1.62 2.79 -1.61", "Se -3.23 0.01 -1.61"], "next_states_found": [{"higher_by_eV": {"HSE06": 0.0}, "net_spin_μB": 1, "structure": "One S lies 2.13 Å beyond the sheet's outer plane of atoms, leaning from its nearest atom, with 1 Se at 2.18 Å."}]}], "lowest_neutral_shapes_of_the_search": [{"method": "r²SCAN+rVV10, roughly, in the small cell", "above_the_lowest_eV": 0.0, "net_spin_μB": 0, "structure": "One S lies 2.00 Å beyond the sheet's outer plane of atoms, in line with a site of Se along the normal, with 1 Se at 2.08 Å."}, {"method": "r²SCAN+rVV10, roughly, in the small cell", "above_the_lowest_eV": 2.14, "net_spin_μB": 0, "structure": "One S lies 1.02 Å beyond the sheet's outer plane of atoms, with 2 Se at 2.11 and 2.69 Å and 1 Mo at 2.66 Å. Of the host's atoms, these have drawn apart: Mo–Se from 2.52 to 3.39 Å."}], "run_times": ["r²SCAN+rVV10 single point in our DFT code (48 atoms): 18 s on 4 vCPUs (AMD EPYC).", "r²SCAN+rVV10 rough relaxations of the search, up to eight in turn, in our DFT code, 13 runs (49 atoms): 353 to 1,957 s each on 4 vCPUs (AMD EPYC, Intel Xeon).", "relaxations with a learned potential, and not DFT (49 atoms): 8 s on one shared H100.", "relaxations with the learned potential PET-MAD, and not DFT (49 atoms): 96 s on 16 vCPUs (AMD EPYC).", "r²SCAN+rVV10 single point in our DFT code, 5 runs (108 to 109 atoms): 32 to 71 s each on 16 vCPUs (AMD EPYC, Intel Xeon).", "r²SCAN+rVV10 relaxation in our DFT code, 8 runs (109 atoms): 56 to 556 s each on 16 vCPUs (AMD EPYC, Intel Xeon).", "HSE06 single point in our DFT code (108 atoms): 18 s on one H200.", "HSE06 relaxation in our DFT code, 2 runs (109 atoms): 13 to 15 s each on one H200.", "HSE06 relaxation in our DFT code, 5 runs (109 atoms): 262 to 494 s each on 16 vCPUs (AMD EPYC, Intel Xeon).", "HSE06 relaxation in our DFT code (109 atoms): 17 s on one H100.", "HSE06 search for a lower electronic state in our DFT code, 2 runs (109 atoms): 34 to 38 s each on one H200.", "r²SCAN+rVV10 search for a lower electronic state in our DFT code, 4 runs (109 atoms): 239 to 673 s each on 16 vCPUs (AMD EPYC, Intel Xeon).", "screened hybrid single point in our DFT code (108 atoms): 24 s on one H200.", "screened hybrid single point with a search for a lower electronic state in our DFT code, 2 runs (109 atoms): 38 to 119 s each on one H200.", "rev-vdW-DF2 single point in our DFT code (108 atoms): 30 s on 16 vCPUs (AMD EPYC).", "rev-vdW-DF2 relaxation with a search for a lower electronic state in our DFT code, 3 runs (109 atoms): 45 to 438 s each on 16 vCPUs (AMD EPYC, Intel Xeon).", "r²SCAN+rVV10 spin–orbit single point in our DFT code (108 atoms): 14 s on one H200.", "r²SCAN+rVV10 spin–orbit single point with a search for a lower electronic state in our DFT code, 2 runs (109 atoms): 16 to 35 s each on one H200.", "HSE06 search for a lower electronic state in our DFT code (109 atoms): 1,487 s on 32 vCPUs (Intel Xeon).", "HSE06 search for a lower electronic state in our DFT code (109 atoms): 5,308 s on 16 vCPUs (Intel Xeon).", "screened hybrid single point with a search for a lower electronic state in our DFT code (109 atoms): 1,884 s on 32 vCPUs (AMD EPYC).", "r²SCAN+rVV10 spin–orbit single point with a search for a lower electronic state in our DFT code (109 atoms): 388 s on 32 vCPUs (Intel Xeon)."]}